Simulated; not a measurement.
{"series": "on bare Ta(110): first SiMe₃L dissociates at its bond to L; and in this step the two parts join again and leave", "what_changes": "the ligand L", "about": "These values are gathered from the members' own records, and the series may have further members that aren't given here. A pair of members is compared in the methods that have both. The methods disagree on it if two put it in opposite orders, each by more than any stated margin, and it's otherwise too close to tell if one is within that margin. Signs are counted likewise. A percentage is null where the mean size is within the margin. Agreement between methods doesn't show that they're right.", "quantities": [{"quantity": "the barrier from the lowest earlier minimum on the surface to the saddle, in eV", "methods_and_checks": ["Plane-wave PAW DFT on slabs in the DFT code, with no zero-point terms. A learned potential proposed the structures, r²SCAN+rVV10 converged them, and any other method is a single point on those. This sort of step hasn't been checked against measurements. Where 17 of our saddles' energies from the gas were set against experiments, mostly for small molecules on silicon and metals, r²SCAN+rVV10 was off by 0.38 eV on average (70% of their mean size), and too low in 16. On the same structures the error was 0.30 eV (55%) in rev-vdW-DF2, 0.28 eV (51%) in RPBE. RPBE has no dispersion term, so can put a state that dispersion binds, as it does a large adsorbed molecule, far too high. The methods' agreement is therefore also counted without it."], "members": [{"member": "Cl", "r²SCAN+rVV10": 2.34, "rev-vdW-DF2": 1.98, "RPBE": 1.69}, {"member": "F", "note": "Its own record lists a doubt.", "r²SCAN+rVV10": 2.05, "rev-vdW-DF2": 1.74, "RPBE": 1.51}], "agreement": {"margin": 0.03, "all methods but RPBE": {"on_each_member's_sign": {"agree": 2, "disagree": 0}, "on_each_pair's_order": {"agree": 1, "disagree": 0}}, "all methods": {"on_each_member's_sign": {"agree": 2, "disagree": 0}, "on_each_pair's_order": {"agree": 1, "disagree": 0}}, "rev-vdW-DF2 against r²SCAN+rVV10": {"on_each_member's_sign": {"agree": 2, "disagree": 0}, "on_each_pair's_order": {"agree": 1, "disagree": 0}, "mean_difference": -0.335, "mean_absolute_difference_as_percent_of_the_mean_size": 15.3, "mean_absolute_difference_in_changes_between_members_as_percent_of_their_mean_size": 17.2}, "RPBE against r²SCAN+rVV10": {"on_each_member's_sign": {"agree": 2, "disagree": 0}, "on_each_pair's_order": {"agree": 1, "disagree": 0}, "mean_difference": -0.595, "mean_absolute_difference_as_percent_of_the_mean_size": 27.1, "mean_absolute_difference_in_changes_between_members_as_percent_of_their_mean_size": 37.9}}}, {"quantity": "the largest rise on the whole way from the reactants to the products, any desorption included, in eV", "methods_and_checks": ["Plane-wave PAW DFT on slabs in the DFT code, with no zero-point terms. A learned potential proposed the structures, r²SCAN+rVV10 converged them, and any other method is a single point on those. This sort of step hasn't been checked against measurements. Where 17 of our saddles' energies from the gas were set against experiments, mostly for small molecules on silicon and metals, r²SCAN+rVV10 was off by 0.38 eV on average (70% of their mean size), and too low in 16. On the same structures the error was 0.30 eV (55%) in rev-vdW-DF2, 0.28 eV (51%) in RPBE. RPBE has no dispersion term, so can put a state that dispersion binds, as it does a large adsorbed molecule, far too high. The methods' agreement is therefore also counted without it."], "members": [{"member": "Cl", "r²SCAN+rVV10": 3.05, "rev-vdW-DF2": 2.49, "RPBE": 1.69}, {"member": "F", "note": "Its own record lists a doubt.", "r²SCAN+rVV10": 2.11, "rev-vdW-DF2": 1.74, "RPBE": 1.51}], "agreement": {"margin": 0.03, "all methods but RPBE": {"on_each_member's_sign": {"agree": 2, "disagree": 0}, "on_each_pair's_order": {"agree": 1, "disagree": 0}}, "all methods": {"on_each_member's_sign": {"agree": 2, "disagree": 0}, "on_each_pair's_order": {"agree": 1, "disagree": 0}}, "rev-vdW-DF2 against r²SCAN+rVV10": {"on_each_member's_sign": {"agree": 2, "disagree": 0}, "on_each_pair's_order": {"agree": 1, "disagree": 0}, "mean_difference": -0.465, "mean_absolute_difference_as_percent_of_the_mean_size": 18.0, "mean_absolute_difference_in_changes_between_members_as_percent_of_their_mean_size": 20.2}, "RPBE against r²SCAN+rVV10": {"on_each_member's_sign": {"agree": 2, "disagree": 0}, "on_each_pair's_order": {"agree": 1, "disagree": 0}, "mean_difference": -0.98, "mean_absolute_difference_as_percent_of_the_mean_size": 38.0, "mean_absolute_difference_in_changes_between_members_as_percent_of_their_mean_size": 80.9}}}, {"quantity": "the reaction energy, in eV", "methods_and_checks": ["Plane-wave PAW DFT on slabs in the DFT code, with no zero-point terms. A learned potential proposed the structures, r²SCAN+rVV10 converged them, and any other method is a single point on those. This sort of step hasn't been checked against measurements. Where 17 of our saddles' energies from the gas were set against experiments, mostly for small molecules on silicon and metals, r²SCAN+rVV10 was off by 0.38 eV on average (70% of their mean size), and too low in 16. On the same structures the error was 0.30 eV (55%) in rev-vdW-DF2, 0.28 eV (51%) in RPBE. RPBE has no dispersion term, so can put a state that dispersion binds, as it does a large adsorbed molecule, far too high. The methods' agreement is therefore also counted without it."], "members": [{"member": "Cl", "r²SCAN+rVV10": 3.05, "rev-vdW-DF2": 2.49, "RPBE": 1.15}, {"member": "F", "note": "Its own record lists a doubt.", "r²SCAN+rVV10": 2.11, "rev-vdW-DF2": 1.57, "RPBE": 0.37}], "agreement": {"margin": 0.03, "all methods but RPBE": {"on_each_member's_sign": {"agree": 2, "disagree": 0}, "on_each_pair's_order": {"agree": 1, "disagree": 0}}, "all methods": {"on_each_member's_sign": {"agree": 2, "disagree": 0}, "on_each_pair's_order": {"agree": 1, "disagree": 0}}, "rev-vdW-DF2 against r²SCAN+rVV10": {"on_each_member's_sign": {"agree": 2, "disagree": 0}, "on_each_pair's_order": {"agree": 1, "disagree": 0}, "mean_difference": -0.55, "mean_absolute_difference_as_percent_of_the_mean_size": 21.3, "mean_absolute_difference_in_changes_between_members_as_percent_of_their_mean_size": 2.1}, "RPBE against r²SCAN+rVV10": {"on_each_member's_sign": {"agree": 2, "disagree": 0}, "on_each_pair's_order": {"agree": 1, "disagree": 0}, "mean_difference": -1.82, "mean_absolute_difference_as_percent_of_the_mean_size": 70.5, "mean_absolute_difference_in_changes_between_members_as_percent_of_their_mean_size": 17.0}}}]}